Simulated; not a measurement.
{"formula": "BaMg(CO3)2", "space_group": "R-3", "property": "spin–orbit splittings at the band edges", "method": {"name": "r²SCAN with spin–orbit coupling", "program": "dft", "known_error": "In our tests on 11 semiconductors with no atom heavier than tellurium, r²SCAN's split-off energies were typically 5% under the measured ones (in Carrier and Wei, arXiv:cond-mat/0403409), while its gaps are usually too narrow, and its spin splittings have had only one test against measurement (Sakano et al., arXiv:1205.3005)."}, "notes": ["The bands, and so the gap, were made self-consistent with spin–orbit coupling, with no atom moved.", "The crystal has an inversion, which with time reversal keeps every level twofold, so no band's spins are split.", "Coordinates of k are in the reciprocal axes of the conventional cell.", "The remaining notes are on the crystal's structure and ground state.", "The gap in r²SCAN is typically 20 to 30% too narrow, by our tests."], "values": {"r²SCAN_gap_without_the_coupling_eV": 4.95, "r²SCAN_gap_with_the_coupling_eV": 4.96, "valence_top_at": "Γ", "conduction_bottom_at": "zone-boundary point k = (0, 0, 1.5)", "valence_spin_splitting_meV": 0, "valence_spin_splitting_coefficient_α_eV_Å": 0, "conduction_spin_splitting_meV": 0, "conduction_spin_splitting_coefficient_α_eV_Å": 0}, "structure": {"cell": {"a": 5.031, "c": 16.669}, "sites": [["Ba", "3a", 0, 0, 0], ["Mg", "3b", 0, 0, 0.5], ["C", "6c", 0, 0, 0.2395], ["O", "18f", 0.0408, 0.4908, 0.9083]], "relaxed_in": "r²SCAN", "starting_structure": "a calculated one from the Alexandria database"}, "ground_state": {"method": "r²SCAN", "program": "dft", "energy_above_hull_meV_per_atom": 2, "magnetic_order": "none"}, "notes_on_the_results": {"notes": ["Without the coupling, neither edge is a threefold level that lies clear of the other bands, so no split-off energy is given."]}, "run_times": {"this_property": ["r²SCAN+SOC single point with band energies (10 atoms, 81 k-points, with a search for the band edges over many further k-points): 6 s on 16 vCPUs (AMD EPYC)."]}}